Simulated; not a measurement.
{"formula": "GaSnIrS2", "space_group": "Cm", "property": "second-order optical susceptibility", "method": {"name": "r²SCAN perturbation theory to third order, for the electrons at low frequency with the ions held", "program": "The DFT code, with our own scripts for the figures over directions", "known_error": "In our tests on CdTe, ZnGeP₂, GaAs and ZnO, whose gaps in r²SCAN are under 1.5 eV, the largest entries were 1.2, 1.2, 1.35 and 3.2 times those measured with infrared light (ZnO's by Zu et al., arXiv:2304.14532), and a smaller entry was far rougher."}, "notes": ["The response has local fields but no excitons, and keeps r²SCAN's own gap, which is about 1.1 eV on its k-mesh, though a mesh can miss the band edges.", "d is half of χ⁽²⁾, in Voigt's notation with x along a, y along b and z normal to both. Symmetry, and Kleinman's at low frequency, gives the entries that aren't listed, and all change sign in the inverted crystal.", "A powder's d is Kurtz and Perry's root mean square over orientations, which ignores phase matching. The largest d is a size, without its sign.", "Where a cation has a lone pair, as Pb, Bi and Sn can, r²SCAN can greatly overstate the polar distortion, as it did in PbTiO₃ and Sn₂P₂S₆.", "The values leave out spin–orbit coupling."], "values": {"powder_d_pm_per_V": 105, "largest_d_with_pump_and_harmonic_polarised_alike_pm_per_V": 161, "light_polarised_for_that_d": "at θ = 64° from z and φ = 140° from x", "d_pm_per_V": {"d11": 118, "d12": 76.0, "d32": -63.9, "d13": 53.7, "d31": -31.2, "d33": -11.4}, "refractive_indices_for_light_polarised": {"along c": 3.274, "at θ = 70° from z and φ = 0° from x": 3.353, "along b": 3.529}, "miller_ratio_pm_per_V": 0.092}, "structure": {"cell": {"a": 10.535, "b": 3.922, "c": 5.101, "beta": 108.94}, "sites": [["Ga", "2a", 0, 0, 0], ["Sn", "2a", 0.3421, 0, 0.4406], ["Ir", "2a", 0.7737, 0, 0.6862], ["S", "2a", 0.2074, 0, 0.926], ["S", "2a", 0.5556, 0, 0.3176]], "relaxed_in": "r²SCAN", "starting_structure": "a calculated one from the Alexandria database"}, "ground_state": {"method": "r²SCAN", "program": "dft", "energy_above_hull_meV_per_atom": 76, "magnetic_order": "none"}, "notes_on_the_results": {"notes": ["Miller's ratio is the powder's d over the cube of the mean linear susceptibility. The run bounds its own numerical error at 0.03 pm/V in an entry of d.", "The remaining notes are on the crystal's structure and ground state.", "At its size, the gap in r²SCAN is typically 20 to 40% too narrow, by our tests, and can be under half the real one."]}, "run_times": {"this_property": ["r²SCAN DFPT Raman tensors and χ⁽²⁾ with their ground state (5 atoms, 180 k-points, 2,156-point k-mesh for the density and further k-points of its own for the field's response): 11 min on 16 vCPUs (Intel Xeon)."]}}